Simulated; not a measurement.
{"material": "AuSn on AlAs(001)", "family": "metallic compounds on III–V and II–VI semiconductors", "design": {"semiconductor": "AlAs", "face": "(001)", "contact": "AuSn"}, "name": "AuSn on AlAs(001)", "semiconductor": "AlAs", "semiconductor_face": "(001)", "contact": "AuSn", "contact_structure": "relaxed from COD 1510301", "contact_space_group": "P6_3/mmc", "spin": "none, so any magnetic order is left out", "terminating_element": null, "segregated_element": null, "method": "Periodic cells of alternating semiconductor and contact, each with two interfaces and its own orientation of the contact, which takes the strain. The learned potential PET-MAD chose each cell's endings and arrangement. Our DFT code then relaxed all but the semiconductor's middle in r²SCAN (PAW, 480 eV). That build's own runs of the bulk crystals set its energies and levels against tables of the crystals' lattices, energies of formation and HSE06 band edges. Those tables and the comparison with measurements were made beforehand, with older builds of our DFT code. The potential searched each cell twice, on slabs with 6 and with 12 Å of the contact, and the first structure was kept unless the second was over 0.02 J/m² lower by that potential. A barrier joins r²SCAN's Fermi level to the bulk's HSE06 band edges through the electrostatic potential in that middle, with spin–orbit coupling in the valence edge. It and the interface energy are means of the cell's two interfaces. The interface energy is against the bulk semiconductor and the strained contact, whose strain energy is the learned potential's, at the chemical potentials given, which are in the middle of any range that is left free, and against the pure element for any added atoms. That with no reservoir has each cell at the potentials that favour it least, of those that the two crystals allow. A relaxation has settled once its forces are under 0.12 eV/Å and the next step promises under 0.03 eV, or once they are under 0.35 eV/Å and two steps have gained under 0.03 eV.", "check_against_measurements": {"summary": "This method failed its comparison with measurements on such contacts. Against 47 published barriers of cleanly laid contacts on III–V crystals, nearly all pure metals and two on an antimony-covered face, it was 0.30 eV off (root mean square), and 0.19 eV too low on average. The difference between two contacts on one crystal was 0.22 eV off, which is worse than the 0.17 eV of predicting none, though the difference between two semiconductors under one metal did beat that. These compounds, the ordered alloys and interface energies are unchecked. So these values are this method's, and aren't known to be a real contact's.", "properties": {}}, "notes": ["arsenic's chemical potential is against its layers as r²SCAN relaxed them, which lie much further apart than in grey arsenic", "every interface is clean and at 0 K; the search lets the outer 3 to 4 Å of each crystal mix, which for a reactive metal can take up most or all of the contact, as that may be only 11 Å thick", "the search is short and can miss the lowest arrangement, and the barriers have no image lowering or band bending", "the k-mesh is shifted to leave out the zone's centre, so states at a band's very edge aren't sampled; a negative barrier means that the Fermi level lies in the band, and its size is rough", "VASP supplied the band edges' small steps from the k-mesh to the true extrema, and the spin–orbit shift"], "caution": "Some of these results are doubtful; see the notes after them.", "electron_barrier_eV": 0.91, "hole_barrier_eV": 1.08, "hse06_band_gap_eV": 1.99, "interface_energy_J_per_m2": 0.71, "interface_energy_with_no_reservoir_J_per_m2": 0.86, "values_are": "means over the cells", "cells_without_a_result": 0, "barrier_standard_error_eV": 0.08, "barrier_standard_error_is": "from the 0.14 eV by which such a contact's cells usually scatter", "chemical_potentials_against_the_elements_eV": {"Al": -0.63, "As": -0.63, "Au": -0.19, "Sn": -0.19}, "cells": [{"contact_face": "(10-10)", "contact_strains_percent": [1.2, -2.2], "area_angstrom2": 96.7, "formula": "Al48As48Au30Sn30", "electron_barrier_eV": 0.96, "hole_barrier_eV": 1.03, "interface_energy_J_per_m2": 0.75, "rough_electron_barriers_at_the_semiconductors_upper_and_lower_faces_from_the_field_in_its_middle_eV": [0.84, 1.08], "k_mesh": [6, 2, 1], "largest_force_eV_per_angstrom": 0.083, "relaxation_settled": true, "thickest_mixed_layer_angstrom": 0.0, "contact_atoms": 60, "contact_atoms_over_3.6_angstrom_from_the_semiconductors": 44, "structure_from_the_learned_potential": {"lattice_angstrom": [[4.014, 4.014, 0.0], [-12.041, 12.041, 0.0], [-2.576, 2.406, 37.775]], "species": ["Sn", "Sn", "Sn", "Sn", "Sn", "Sn", "Sn", "Sn", "Au", "Au", "Au", "Au", "Au", "Au", "Al", "Al", "Al", "Al", "Al", "Al", "As", "As", "As", "As", "As", "As", "Al", "Al", "Al", "Al", "Al", "Al", "As", "As", "As", "As", "As", "As", "Al", "Al", "Al", "Al", "Al", "Al", "As", "As", "As", "As", "As", "As", "Al", "Al", "Al", "Al", "Al", "Al", "As", "As", "As", "As", "As", "As", "Al", "Al", "Al", "Al", "Al", "Al", "As", "As", "As", "As", "As", "As", "Al", "Al", "Al", "Al", "Al", "Al", "As", "As", "As", "As", "As", "As", "Al", "Al", "Al", "Al", "Al", "Al", "As", "As", "As", "As", "As", "As", "Al", "Al", "Al", "Al", "Al", "Al", "As", "As", "As", "As", "As", "As", "Sn", "Sn", "Sn", "Sn", "Sn", "Sn", "Au", "Au", "Au", "Au", "Au", "Au", "Au", "Au", "Sn", "Sn", "Sn", "Sn", "Sn", "Sn", "Sn", "Sn", "Au", "Au", "Au", "Au", "Au", "Au", "Au", "Au", "Sn", "Sn", "Sn", "Sn", "Sn", "Sn", "Sn", "Sn", "Au", "Au", "Au", "Au", "Au", "Au", "Au", "Au"], "cartesian_positions_angstrom": [[-4.776, 12.388, -13.809], [-11.287, 11.772, -13.798], [-2.409, 2.871, -13.747], [-1.609, 9.518, -13.821], [-1.961, 6.671, -12.991], [-7.755, 12.094, -12.499], [1.417, 3.664, -12.497], [-5.369, 8.608, -12.575], [-8.181, 14.582, -11.485], [-7.878, 9.582, -11.488], [0.168, 5.962, -11.504], [-4.184, 6.284, -11.508], [0.046, 1.471, -11.477], [-4.075, 10.731, -11.378], [-6.019, 14.055, -10.159], [-2.027, 6.004, -10.059], [-1.892, 1.918, -9.934], [-2.099, 10.086, -9.943], [-10.064, 13.993, -9.901], [-6.026, 10.081, -9.86], [-2.031, 8.017, -8.591], [-1.987, 4.0, -8.596], [-10.022, 11.96, -8.55], [-6.04, 12.13, -8.54], [1.989, 3.963, -8.462], [-5.993, 8.05, -8.463], [-0.002, 8.027, -7.168], [-8.032, 12.044, -7.102], [-12.025, 12.012, -7.096], [-4.028, 12.071, -7.097], [-0.028, 4.02, -7.079], [-3.981, 8.022, -7.071], [-8.028, 10.047, -5.674], [-8.027, 14.037, -5.671], [-4.008, 5.995, -5.692], [-4.011, 10.05, -5.686], [-0.004, 1.994, -5.687], [-0.006, 6.044, -5.694], [-6.021, 6.021, -4.257], [-6.021, 10.034, -4.257], [-2.007, 2.007, -4.257], [-2.007, 6.021, -4.257], [-10.034, 10.034, -4.257], [2.007, 2.007, -4.257], [-6.021, 8.028, -2.838], [-6.021, 12.041, -2.838], [-2.007, 4.014, -2.838], [-2.007, 8.028, -2.838], [-10.034, 12.041, -2.838], [2.007, 4.014, -2.838], [-4.014, 4.014, -1.419], [-4.014, 8.028, -1.419], [-0.0, 0.0, -1.419], [-0.0, 4.014, -1.419], [-8.028, 8.028, -1.419], [-8.028, 12.041, -1.419], [-4.014, 6.021, -0.0], [-4.014, 10.034, -0.0], [-0.0, 2.007, -0.0], [0.0, 6.021, -0.0], [-8.028, 10.034, -0.0], [-8.028, 14.048, -0.0], [-2.007, 2.007, 1.419], [-2.007, 6.021, 1.419], [-10.034, 10.034, 1.419], [2.007, 2.007, 1.419], [-6.021, 6.021, 1.419], [-6.021, 10.034, 1.419], [-2.007, 4.014, 2.838], [-2.007, 8.028, 2.838], [-10.034, 12.041, 2.838], [2.007, 4.014, 2.838], [-6.021, 8.028, 2.838], [-6.021, 12.041, 2.838], [-0.0, 0.0, 4.257], [-0.0, 4.014, 4.257], [-8.028, 8.028, 4.257], [-8.028, 12.041, 4.257], [-4.014, 4.014, 4.257], [-4.014, 8.028, 4.257], [0.009, 2.001, 5.68], [-0.009, 6.026, 5.681], [-8.028, 10.038, 5.682], [-8.024, 14.047, 5.688], [-4.016, 6.021, 5.69], [-4.013, 10.03, 5.682], [-2.007, 2.009, 7.077], [-6.021, 10.033, 7.094], [-10.031, 14.026, 7.106], [-2.01, 6.045, 7.108], [-2.011, 10.017, 7.104], [-10.03, 10.051, 7.104], [1.986, 4.012, 8.5], [-1.982, 4.017, 8.502], [-5.992, 12.049, 8.513], [-6.048, 8.016, 8.515], [-10.022, 12.034, 8.581], [-2.016, 8.035, 8.586], [3.96, 4.031, 9.927], [-3.954, 4.0, 9.93], [0.003, 4.016, 9.941], [-4.084, 8.059, 9.956], [-7.958, 12.006, 9.952], [-8.028, 8.028, 9.965], [0.048, 6.02, 11.348], [-0.037, 2.008, 11.348], [-3.989, 6.02, 11.348], [-8.053, 14.046, 11.34], [-4.15, 10.05, 11.394], [-7.903, 10.017, 11.391], [-2.071, 9.564, 12.928], [-9.981, 10.52, 12.93], [-1.946, 6.472, 13.05], [-10.082, 13.605, 13.048], [-2.001, 2.006, 13.198], [-6.033, 10.039, 13.418], [-2.179, 4.312, 14.78], [2.253, 3.73, 14.795], [-5.582, 7.674, 14.792], [-6.484, 12.41, 14.797], [-3.336, 9.414, 15.395], [-8.683, 10.62, 15.385], [-0.446, 6.575, 15.452], [0.55, 1.452, 15.475], [-1.932, 2.048, 16.555], [-4.586, 5.295, 16.176], [-8.046, 8.01, 16.295], [-11.405, 10.799, 16.274], [-1.527, 5.349, 17.598], [-4.644, 8.446, 17.517], [-7.478, 11.635, 17.541], [1.562, 2.65, 17.661], [-3.917, 6.053, 18.918], [-7.08, 9.066, 18.782], [-10.1, 12.009, 18.611], [-1.003, 3.015, 19.151], [-1.959, 8.094, 18.365], [-5.028, 11.019, 18.807], [-8.083, 14.026, 18.992], [0.982, 5.032, 18.961], [-3.679, 3.502, 20.083], [-6.5, 6.496, 19.933], [-9.554, 9.532, 20.05], [-0.432, 0.509, 20.241], [-3.158, 6.845, 21.437], [-6.106, 10.061, 21.307], [-9.076, 13.04, 21.397], [-0.105, 4.131, 21.549], [-5.713, 7.661, 22.669], [-8.791, 10.45, 22.491], [0.613, 1.372, 22.821], [-2.444, 4.631, 23.045], [-3.363, 9.421, 22.24], [-6.697, 12.35, 22.846], [2.331, 3.633, 22.656], [-0.567, 6.796, 22.548]]}, "structure_relaxed_in_r2scan": {"lattice_angstrom": [[4.014, 4.014, 0.0], [-12.041, 12.041, 0.0], [-2.553, 2.396, 37.783]], "species": ["Sn", "Sn", "Sn", "Sn", "Sn", "Sn", "Sn", "Sn", "Au", "Au", "Au", "Au", "Au", "Au", "Al", "Al", "Al", "Al", "Al", "Al", "As", "As", "As", "As", "As", "As", "Al", "Al", "Al", "Al", "Al", "Al", "As", "As", "As", "As", "As", "As", "Al", "Al", "Al", "Al", "Al", "Al", "As", "As", "As", "As", "As", "As", "Al", "Al", "Al", "Al", "Al", "Al", "As", "As", "As", "As", "As", "As", "Al", "Al", "Al", "Al", "Al", "Al", "As", "As", "As", "As", "As", "As", "Al", "Al", "Al", "Al", "Al", "Al", "As", "As", "As", "As", "As", "As", "Al", "Al", "Al", "Al", "Al", "Al", "As", "As", "As", "As", "As", "As", "Al", "Al", "Al", "Al", "Al", "Al", "As", "As", "As", "As", "As", "As", "Sn", "Sn", "Sn", "Sn", "Sn", "Sn", "Au", "Au", "Au", "Au", "Au", "Au", "Au", "Au", "Sn", "Sn", "Sn", "Sn", "Sn", "Sn", "Sn", "Sn", "Au", "Au", "Au", "Au", "Au", "Au", "Au", "Au", "Sn", "Sn", "Sn", "Sn", "Sn", "Sn", "Sn", "Sn", "Au", "Au", "Au", "Au", "Au", "Au", "Au", "Au"], "cartesian_positions_angstrom": [[-4.732, 12.372, -13.796], [-11.311, 11.792, -13.812], [-2.405, 2.933, -13.743], [-1.619, 9.554, -13.849], [-2.009, 6.742, -12.954], [-7.686, 12.084, -12.491], [1.348, 3.62, -12.443], [-5.336, 8.657, -12.577], [-8.135, 14.559, -11.465], [-7.908, 9.602, -11.452], [0.144, 5.957, -11.514], [-4.227, 6.255, -11.502], [0.075, 1.392, -11.397], [-4.079, 10.775, -11.318], [-6.019, 14.058, -10.107], [-2.048, 6.01, -10.081], [-1.92, 1.918, -9.945], [-2.096, 10.074, -9.915], [-10.014, 14.004, -9.881], [-6.025, 10.063, -9.849], [-2.028, 8.002, -8.579], [-2.0, 4.003, -8.61], [-10.016, 11.976, -8.523], [-6.034, 12.116, -8.521], [1.991, 3.974, -8.456], [-6.001, 8.044, -8.445], [-0.002, 8.02, -7.169], [-8.027, 12.04, -7.087], [-12.029, 12.021, -7.094], [-4.026, 12.063, -7.088], [-0.039, 4.02, -7.095], [-3.98, 8.014, -7.073], [-8.028, 10.043, -5.661], [-8.025, 14.042, -5.665], [-4.008, 5.991, -5.686], [-4.01, 10.041, -5.677], [-0.005, 2.001, -5.683], [-0.006, 6.037, -5.691], [-6.021, 6.021, -4.257], [-6.021, 10.034, -4.257], [-2.007, 2.007, -4.257], [-2.007, 6.021, -4.257], [-10.034, 10.034, -4.257], [2.007, 2.007, -4.257], [-6.021, 8.028, -2.838], [-6.021, 12.041, -2.838], [-2.007, 4.014, -2.838], [-2.007, 8.028, -2.838], [-10.034, 12.041, -2.838], [2.007, 4.014, -2.838], [-4.014, 4.014, -1.419], [-4.014, 8.028, -1.419], [0.0, 0.0, -1.419], [0.0, 4.014, -1.419], [-8.028, 8.028, -1.419], [-8.028, 12.041, -1.419], [-4.014, 6.021, 0.0], [-4.014, 10.034, 0.0], [0.0, 2.007, 0.0], [0.0, 6.021, 0.0], [-8.028, 10.034, 0.0], [-8.028, 14.048, 0.0], [-2.007, 2.007, 1.419], [-2.007, 6.021, 1.419], [-10.034, 10.034, 1.419], [2.007, 2.007, 1.419], [-6.021, 6.021, 1.419], [-6.021, 10.034, 1.419], [-2.007, 4.014, 2.838], [-2.007, 8.028, 2.838], [-10.034, 12.041, 2.838], [2.007, 4.014, 2.838], [-6.021, 8.028, 2.838], [-6.021, 12.041, 2.838], [0.0, 0.0, 4.257], [0.0, 4.014, 4.257], [-8.028, 8.028, 4.257], [-8.028, 12.041, 4.257], [-4.014, 4.014, 4.257], [-4.014, 8.028, 4.257], [0.006, 2.001, 5.679], [-0.011, 6.027, 5.678], [-8.033, 10.04, 5.679], [-8.028, 14.047, 5.684], [-4.018, 6.02, 5.684], [-4.017, 10.029, 5.678], [-2.01, 2.007, 7.08], [-6.025, 10.035, 7.093], [-10.033, 14.025, 7.107], [-2.013, 6.043, 7.107], [-2.014, 10.016, 7.1], [-10.035, 10.051, 7.104], [1.979, 4.009, 8.492], [-1.986, 4.017, 8.491], [-5.999, 12.05, 8.505], [-6.054, 8.017, 8.498], [-10.03, 12.033, 8.57], [-2.025, 8.035, 8.567], [3.952, 4.038, 9.928], [-3.966, 3.997, 9.92], [-0.004, 4.012, 9.943], [-4.092, 8.056, 9.945], [-7.968, 12.006, 9.95], [-8.03, 8.023, 9.958], [0.039, 6.021, 11.335], [-0.049, 2.012, 11.353], [-3.997, 6.018, 11.328], [-8.06, 14.048, 11.328], [-4.158, 10.047, 11.378], [-7.9, 10.012, 11.378], [-2.067, 9.539, 12.894], [-9.99, 10.512, 12.9], [-1.964, 6.482, 13.023], [-10.074, 13.57, 13.028], [-2.025, 2.005, 13.2], [-6.033, 10.045, 13.414], [-2.197, 4.318, 14.785], [2.316, 3.746, 14.806], [-5.568, 7.671, 14.797], [-6.503, 12.42, 14.824], [-3.401, 9.502, 15.325], [-8.655, 10.572, 15.339], [-0.431, 6.536, 15.404], [0.517, 1.576, 15.402], [-1.945, 2.058, 16.558], [-4.684, 5.225, 16.201], [-8.05, 8.013, 16.34], [-11.334, 10.897, 16.267], [-1.538, 5.386, 17.604], [-4.63, 8.456, 17.481], [-7.472, 11.652, 17.49], [1.53, 2.612, 17.689], [-3.962, 6.041, 18.873], [-7.066, 9.066, 18.797], [-10.093, 12.057, 18.771], [-1.025, 3.025, 19.121], [-1.972, 8.061, 18.578], [-5.043, 11.031, 18.822], [-8.05, 14.047, 18.901], [0.973, 5.018, 19.009], [-3.671, 3.493, 20.16], [-6.5, 6.53, 19.987], [-9.547, 9.555, 20.097], [-0.453, 0.508, 20.228], [-3.13, 6.88, 21.387], [-6.096, 10.04, 21.297], [-9.068, 13.041, 21.346], [-0.064, 4.085, 21.56], [-5.686, 7.69, 22.657], [-8.72, 10.511, 22.556], [0.612, 1.375, 22.801], [-2.462, 4.615, 22.897], [-3.326, 9.416, 22.306], [-6.617, 12.411, 22.666], [2.387, 3.59, 22.671], [-0.525, 6.732, 22.691]]}}, {"contact_face": "(10-11)", "contact_strains_percent": [-2.9, -6.1], "area_angstrom2": 80.6, "formula": "Al40As45Au22Sn29", "electron_barrier_eV": 0.8, "hole_barrier_eV": 1.19, "interface_energy_J_per_m2": 0.66, "rough_electron_barriers_at_the_semiconductors_upper_and_lower_faces_from_the_field_in_its_middle_eV": [0.71, 0.89], "k_mesh": [4, 4, 1], "largest_force_eV_per_angstrom": 0.069, "relaxation_settled": true, "thickest_mixed_layer_angstrom": 0.0, "contact_atoms": 51, "contact_atoms_over_3.6_angstrom_from_the_semiconductors": 41, "structure_from_the_learned_potential": {"lattice_angstrom": [[4.014, 8.028, 0.0], [-8.028, 4.014, 0.0], [-4.068, -1.84, 40.265]], "species": ["Au", "Au", "Au", "Sn", "Sn", "Sn", "Sn", "Sn", "As", "As", "As", "As", "As", "Al", "Al", "Al", "Al", "Al", "As", "As", "As", "As", "As", "Al", "Al", "Al", "Al", "Al", "As", "As", "As", "As", "As", "Al", "Al", "Al", "Al", "Al", "As", "As", "As", "As", "As", "Al", "Al", "Al", "Al", "Al", "As", "As", "As", "As", "As", "Al", "Al", "Al", "Al", "Al", "As", "As", "As", "As", "As", "Al", "Al", "Al", "Al", "Al", "As", "As", "As", "As", "As", "Al", "Al", "Al", "Al", "Al", "As", "As", "As", "As", "As", "Al", "Al", "Al", "Al", "Al", "As", "As", "As", "As", "As", "Sn", "Sn", "Sn", "Sn", "Sn", "Sn", "Au", "Au", "Au", "Au", "Sn", "Sn", "Sn", "Au", "Au", "Au", "Sn", "Sn", "Sn", "Au", "Au", "Au", "Sn", "Sn", "Sn", "Au", "Au", "Au", "Sn", "Sn", "Sn", "Au", "Au", "Au", "Sn", "Sn", "Sn", "Au", "Au", "Au", "Sn", "Sn", "Sn"], "cartesian_positions_angstrom": [[-2.132, 7.953, -14.712], [-2.031, 0.881, -14.685], [-6.256, 7.163, -14.558], [-7.859, 4.141, -13.262], [-3.396, 3.956, -13.153], [-0.357, 3.932, -13.039], [-0.02, 8.101, -13.08], [-4.177, 7.901, -13.016], [-4.072, 10.078, -11.476], [0.009, 6.033, -11.397], [-3.967, 5.914, -11.322], [-4.023, 2.053, -11.342], [-0.015, 1.952, -11.286], [-2.074, 10.068, -9.999], [2.015, 6.031, -9.976], [-1.976, 6.054, -9.926], [-6.007, 5.996, -9.933], [-2.022, 1.966, -9.898], [-2.007, 8.07, -8.546], [-6.006, 8.031, -8.556], [-1.995, 4.018, -8.535], [-6.036, 4.0, -8.519], [1.992, 7.996, -8.499], [-4.013, 8.034, -7.108], [-4.009, 4.013, -7.104], [0.012, 4.012, -7.109], [-0.016, 8.031, -7.088], [4.008, 8.022, -7.084], [0.003, 10.039, -5.68], [-4.015, 6.024, -5.692], [-4.013, 10.028, -5.676], [0.002, 2.008, -5.684], [-0.004, 6.016, -5.685], [2.007, 6.021, -4.257], [-2.007, 2.007, -4.257], [-2.007, 6.021, -4.257], [-2.007, 10.034, -4.257], [-6.021, 6.021, -4.257], [2.007, 8.028, -2.838], [-2.007, 4.014, -2.838], [-2.007, 8.028, -2.838], [-6.021, 4.014, -2.838], [2.007, 4.014, -2.838], [-4.014, 8.028, -1.419], [4.014, 8.028, -1.419], [0.0, 4.014, -1.419], [0.0, 8.028, -1.419], [-4.014, 4.014, -1.419], [-4.014, 10.034, 0.0], [0.0, 2.007, 0.0], [0.0, 6.021, 0.0], [-4.014, 2.007, 0.0], [-4.014, 6.021, 0.0], [-2.007, 6.021, 1.419], [-2.007, 10.034, 1.419], [-6.021, 6.021, 1.419], [2.007, 6.021, 1.419], [-2.007, 2.007, 1.419], [-2.007, 8.028, 2.838], [-6.021, 4.014, 2.838], [2.007, 4.014, 2.838], [2.007, 8.028, 2.838], [-2.007, 4.014, 2.838], [0.0, 4.014, 4.257], [0.0, 8.028, 4.257], [-4.014, 4.014, 4.257], [-4.014, 8.028, 4.257], [0.0, 0.0, 4.257], [0.004, 6.017, 5.684], [-4.02, 2.007, 5.684], [-4.012, 6.021, 5.684], [-4.018, 10.033, 5.695], [0.007, 2.009, 5.688], [-2.002, 6.016, 7.087], [-2.01, 2.021, 7.081], [-2.008, 10.033, 7.103], [-6.013, 6.029, 7.102], [2.002, 6.006, 7.106], [1.983, 8.04, 8.492], [-5.959, 4.024, 8.528], [-2.056, 8.005, 8.53], [-1.967, 4.021, 8.544], [1.988, 4.003, 8.581], [-8.019, 4.031, 9.838], [-0.036, 8.015, 9.889], [-3.942, 4.044, 9.965], [-4.038, 7.98, 9.995], [-0.007, 3.992, 10.024], [-4.0, 10.08, 11.255], [-0.011, 10.02, 11.312], [-0.004, 1.92, 11.389], [0.01, 6.059, 11.379], [-4.047, 5.992, 11.494], [-2.086, 1.326, 12.967], [2.098, 6.44, 13.013], [-2.025, 10.544, 12.965], [-6.11, 5.507, 13.2], [-1.97, 6.385, 13.158], [-1.165, 3.919, 14.573], [-2.135, 8.626, 14.76], [-5.151, 9.155, 15.204], [1.211, 2.872, 15.433], [-2.596, 1.805, 15.602], [-3.205, 10.68, 16.498], [-3.186, 3.93, 17.191], [0.588, 5.144, 17.084], [-5.746, 4.919, 17.305], [-1.869, 6.2, 16.248], [2.074, 7.524, 17.296], [-0.337, 1.712, 17.567], [-4.291, 7.226, 17.039], [-0.5, 8.497, 17.078], [3.356, 5.445, 18.677], [-5.549, 2.445, 18.748], [-1.061, 3.966, 18.972], [-5.946, 4.704, 20.265], [-1.853, 6.171, 20.297], [2.323, 7.41, 20.308], [-4.468, 7.094, 20.092], [-0.278, 8.407, 20.072], [-0.385, 1.792, 20.728], [1.135, 4.161, 20.782], [-2.915, 9.334, 20.96], [-3.029, 2.762, 20.603], [0.268, -0.427, 22.4], [-3.849, 5.087, 22.019], [0.407, 6.496, 22.092], [-4.35, 7.186, 23.698], [-0.272, 8.484, 23.853], [-0.301, 1.979, 23.656], [-2.863, 9.448, 23.931], [-2.929, 2.833, 23.423], [1.213, 4.37, 23.801], [2.5, 6.649, 24.932], [-5.477, 3.851, 24.085], [-1.486, 5.201, 23.671]]}, "structure_relaxed_in_r2scan": {"lattice_angstrom": [[4.014, 8.028, 0.0], [-8.028, 4.014, 0.0], [-4.105, -1.753, 40.225]], "species": ["Au", "Au", "Au", "Sn", "Sn", "Sn", "Sn", "Sn", "As", "As", "As", "As", "As", "Al", "Al", "Al", "Al", "Al", "As", "As", "As", "As", "As", "Al", "Al", "Al", "Al", "Al", "As", "As", "As", "As", "As", "Al", "Al", "Al", "Al", "Al", "As", "As", "As", "As", "As", "Al", "Al", "Al", "Al", "Al", "As", "As", "As", "As", "As", "Al", "Al", "Al", "Al", "Al", "As", "As", "As", "As", "As", "Al", "Al", "Al", "Al", "Al", "As", "As", "As", "As", "As", "Al", "Al", "Al", "Al", "Al", "As", "As", "As", "As", "As", "Al", "Al", "Al", "Al", "Al", "As", "As", "As", "As", "As", "Sn", "Sn", "Sn", "Sn", "Sn", "Sn", "Au", "Au", "Au", "Au", "Sn", "Sn", "Sn", "Au", "Au", "Au", "Sn", "Sn", "Sn", "Au", "Au", "Au", "Sn", "Sn", "Sn", "Au", "Au", "Au", "Sn", "Sn", "Sn", "Au", "Au", "Au", "Sn", "Sn", "Sn", "Au", "Au", "Au", "Sn", "Sn", "Sn"], "cartesian_positions_angstrom": [[-2.081, 7.974, -14.711], [-2.054, 0.956, -14.656], [-6.23, 7.082, -14.532], [-7.883, 4.123, -13.252], [-3.369, 3.972, -13.152], [-0.346, 3.926, -13.044], [0.003, 8.11, -13.036], [-4.15, 7.907, -13.016], [-4.076, 10.076, -11.456], [0.011, 6.019, -11.389], [-3.975, 5.915, -11.312], [-4.051, 2.084, -11.34], [-0.022, 1.952, -11.275], [-2.086, 10.076, -9.988], [2.011, 6.02, -9.966], [-1.982, 6.051, -9.932], [-6.013, 6.001, -9.934], [-2.036, 1.971, -9.909], [-2.009, 8.07, -8.538], [-6.013, 8.028, -8.536], [-1.999, 4.017, -8.524], [-6.041, 4.008, -8.504], [1.984, 7.999, -8.498], [-4.014, 8.034, -7.109], [-4.012, 4.012, -7.106], [0.005, 4.009, -7.106], [-0.019, 8.031, -7.092], [4.0, 8.027, -7.088], [0.001, 10.038, -5.674], [-4.014, 6.024, -5.684], [-4.015, 10.032, -5.673], [-0.0, 2.009, -5.674], [-0.004, 6.017, -5.678], [2.007, 6.021, -4.257], [-2.007, 2.007, -4.257], [-2.007, 6.021, -4.257], [-2.007, 10.034, -4.257], [-6.021, 6.021, -4.257], [2.007, 8.028, -2.838], [-2.007, 4.014, -2.838], [-2.007, 8.028, -2.838], [-6.021, 4.014, -2.838], [2.007, 4.014, -2.838], [-4.014, 8.028, -1.419], [4.014, 8.028, -1.419], [0.0, 4.014, -1.419], [0.0, 8.028, -1.419], [-4.014, 4.014, -1.419], [-4.014, 10.034, 0.0], [0.0, 2.007, 0.0], [0.0, 6.021, 0.0], [-4.014, 2.007, 0.0], [-4.014, 6.021, 0.0], [-2.007, 6.021, 1.419], [-2.007, 10.034, 1.419], [-6.021, 6.021, 1.419], [2.007, 6.021, 1.419], [-2.007, 2.007, 1.419], [-2.007, 8.028, 2.838], [-6.021, 4.014, 2.838], [2.007, 4.014, 2.838], [2.007, 8.028, 2.838], [-2.007, 4.014, 2.838], [0.0, 4.014, 4.257], [0.0, 8.028, 4.257], [-4.014, 4.014, 4.257], [-4.014, 8.028, 4.257], [0.0, 0.0, 4.257], [0.002, 6.018, 5.676], [-4.022, 2.006, 5.678], [-4.011, 6.02, 5.676], [-4.019, 10.032, 5.686], [0.006, 2.007, 5.68], [-2.002, 6.012, 7.093], [-2.011, 2.012, 7.088], [-2.012, 10.028, 7.109], [-6.012, 6.02, 7.104], [1.999, 6.005, 7.109], [1.985, 8.033, 8.489], [-5.967, 4.016, 8.518], [-2.058, 8.002, 8.52], [-1.969, 4.013, 8.528], [1.985, 3.998, 8.557], [-8.02, 4.026, 9.857], [-0.037, 8.005, 9.896], [-3.948, 4.039, 9.96], [-4.048, 7.976, 9.989], [-0.007, 3.982, 10.016], [-3.984, 10.066, 11.252], [-0.004, 10.013, 11.296], [-0.003, 1.922, 11.39], [-0.001, 6.038, 11.36], [-4.072, 5.99, 11.465], [-2.082, 1.301, 12.963], [2.088, 6.428, 12.985], [-2.004, 10.508, 12.974], [-6.103, 5.489, 13.216], [-1.997, 6.377, 13.132], [-1.154, 3.956, 14.596], [-2.156, 8.593, 14.776], [-5.11, 9.051, 15.101], [1.188, 2.842, 15.471], [-2.46, 1.799, 15.623], [-3.281, 10.65, 16.558], [-3.13, 3.938, 17.192], [0.605, 5.133, 17.107], [-5.715, 4.904, 17.307], [-1.85, 6.231, 16.298], [2.038, 7.494, 17.376], [-0.334, 1.667, 17.623], [-4.311, 7.233, 17.029], [-0.455, 8.542, 17.022], [3.341, 5.451, 18.746], [-5.504, 2.478, 18.726], [-1.018, 3.936, 18.981], [-5.957, 4.69, 20.307], [-1.853, 6.175, 20.189], [2.306, 7.383, 20.384], [-4.487, 7.055, 20.011], [-0.257, 8.39, 19.958], [-0.419, 1.788, 20.748], [1.14, 4.139, 20.839], [-2.903, 9.36, 20.937], [-3.045, 2.77, 20.59], [0.315, -0.384, 22.409], [-3.782, 5.143, 21.984], [0.238, 6.514, 22.045], [-4.348, 7.224, 23.632], [-0.29, 8.531, 23.853], [-0.291, 2.049, 23.622], [-2.894, 9.505, 23.936], [-2.929, 2.859, 23.389], [1.242, 4.446, 23.724], [2.472, 6.714, 24.845], [-5.439, 3.884, 24.101], [-1.48, 5.21, 23.778]]}}, {"contact_face": "(10-10)", "contact_strains_percent": [4.9, -5.7], "area_angstrom2": 96.7, "formula": "Al54As54Au31Sn30", "electron_barrier_eV": 0.97, "hole_barrier_eV": 1.03, "interface_energy_J_per_m2": 0.72, "rough_electron_barriers_at_the_semiconductors_upper_and_lower_faces_from_the_field_in_its_middle_eV": [0.9, 1.03], "k_mesh": [4, 4, 1], "largest_force_eV_per_angstrom": 0.064, "relaxation_settled": true, "thickest_mixed_layer_angstrom": 0.0, "contact_atoms": 61, "contact_atoms_over_3.6_angstrom_from_the_semiconductors": 44, "structure_from_the_learned_potential": {"lattice_angstrom": [[4.014, 8.028, 0.0], [-8.028, 8.028, 0.0], [-3.662, -1.437, 40.629]], "species": ["Sn", "Sn", "Sn", "Sn", "Sn", "Sn", "Sn", "Sn", "Au", "Au", "Au", "Au", "Au", "Au", "Au", "Al", "Al", "Al", "Al", "Al", "Al", "As", "As", "As", "As", "As", "As", "Al", "Al", "Al", "Al", "Al", "Al", "As", "As", "As", "As", "As", "As", "Al", "Al", "Al", "Al", "Al", "Al", "As", "As", "As", "As", "As", "As", "Al", "Al", "Al", "Al", "Al", "Al", "As", "As", "As", "As", "As", "As", "Al", "Al", "Al", "Al", "Al", "Al", "As", "As", "As", "As", "As", "As", "Al", "Al", "Al", "Al", "Al", "Al", "As", "As", "As", "As", "As", "As", "Al", "Al", "Al", "Al", "Al", "Al", "As", "As", "As", "As", "As", "As", "Al", "Al", "Al", "Al", "Al", "Al", "As", "As", "As", "As", "As", "As", "Al", "Al", "Al", "Al", "Al", "Al", "As", "As", "As", "As", "As", "As", "Sn", "Sn", "Sn", "Sn", "Sn", "Sn", "Au", "Au", "Au", "Au", "Au", "Au", "Au", "Au", "Sn", "Sn", "Sn", "Sn", "Sn", "Sn", "Sn", "Sn", "Au", "Au", "Au", "Au", "Au", "Au", "Au", "Au", "Sn", "Sn", "Sn", "Sn", "Sn", "Sn", "Sn", "Sn", "Au", "Au", "Au", "Au", "Au", "Au", "Au", "Au"], "cartesian_positions_angstrom": [[-1.641, 3.426, -17.104], [-2.616, 13.637, -16.793], [-3.971, 9.504, -16.55], [0.155, 7.538, -16.56], [0.076, 0.97, -15.694], [-3.362, 6.213, -15.481], [-0.741, 10.598, -15.522], [-5.374, 13.165, -15.252], [0.373, 3.68, -15.133], [-1.942, 8.337, -14.557], [1.953, 7.769, -14.414], [-2.398, 3.747, -14.424], [-1.744, 12.915, -14.273], [-5.183, 10.508, -14.249], [-5.878, 7.745, -14.284], [-3.603, 12.012, -12.89], [-0.056, 8.03, -12.897], [3.972, 7.971, -12.859], [-3.816, 8.067, -12.843], [-0.485, 3.98, -12.803], [-0.033, 12.083, -12.603], [-0.01, 1.98, -11.425], [-0.057, 6.004, -11.44], [-4.026, 13.994, -11.426], [-3.956, 10.056, -11.371], [-0.02, 9.984, -11.339], [-3.972, 6.111, -11.288], [-6.022, 10.063, -9.993], [1.975, 5.99, -10.012], [-2.026, 14.087, -9.954], [2.015, 9.999, -9.947], [-1.976, 6.032, -9.887], [-1.981, 10.025, -9.883], [2.0, 4.017, -8.55], [1.996, 7.985, -8.551], [-6.032, 8.063, -8.546], [-2.001, 12.07, -8.531], [-1.997, 3.988, -8.527], [-2.001, 8.028, -8.472], [-4.015, 12.05, -7.113], [4.004, 8.025, -7.116], [-4.008, 4.018, -7.1], [0.003, 4.002, -7.1], [-4.032, 8.033, -7.092], [0.016, 8.023, -7.08], [-0.002, 1.996, -5.684], [0.003, 6.008, -5.677], [0.004, 10.038, -5.679], [-4.016, 6.022, -5.68], [-4.017, 10.045, -5.685], [-4.014, 14.05, -5.687], [-2.007, 14.048, -4.257], [-6.021, 10.034, -4.257], [2.007, 6.021, -4.257], [-2.007, 2.007, -4.257], [-2.007, 6.021, -4.257], [-2.007, 10.034, -4.257], [-6.021, 8.028, -2.838], [2.007, 4.014, -2.838], [2.007, 8.028, -2.838], [-2.007, 4.014, -2.838], [-2.007, 8.028, -2.838], [-2.007, 12.041, -2.838], [-4.014, 4.014, -1.419], [-4.014, 8.028, -1.419], [-4.014, 12.041, -1.419], [0.0, 0.0, -1.419], [-0.0, 4.014, -1.419], [-0.0, 8.028, -1.419], [-4.014, 6.021, -0.0], [-4.014, 10.034, -0.0], [-4.014, 14.048, -0.0], [-0.0, 2.007, -0.0], [0.0, 6.021, -0.0], [-0.0, 10.034, -0.0], [2.007, 10.034, 1.419], [-2.007, 6.021, 1.419], [-2.007, 10.034, 1.419], [-6.021, 6.021, 1.419], [-6.021, 10.034, 1.419], [2.007, 6.021, 1.419], [-2.007, 4.014, 2.838], [-2.007, 8.028, 2.838], [-2.007, 12.041, 2.838], [-6.021, 8.028, 2.838], [2.007, 4.014, 2.838], [2.007, 8.028, 2.838], [0.0, 0.0, 4.257], [-0.0, 4.014, 4.257], [0.0, 8.028, 4.257], [-4.014, 4.014, 4.257], [-4.014, 8.028, 4.257], [-4.014, 12.041, 4.257], [0.003, 2.007, 5.693], [-0.015, 6.019, 5.688], [0.001, 10.028, 5.667], [-4.018, 6.026, 5.673], [-3.996, 10.037, 5.683], [-4.014, 14.047, 5.7], [-1.985, 10.04, 7.098], [-2.028, 6.026, 7.102], [1.989, 10.028, 7.091], [-6.004, 6.027, 7.106], [-5.999, 10.035, 7.092], [1.989, 6.018, 7.103], [-2.007, 8.038, 8.535], [-2.089, 4.007, 8.516], [-6.017, 12.032, 8.532], [-1.922, 12.042, 8.536], [1.978, 8.03, 8.537], [-5.987, 8.036, 8.541], [-0.074, 3.942, 9.857], [-3.944, 12.066, 9.873], [-8.027, 8.05, 9.901], [-0.025, 8.046, 9.978], [-3.985, 8.046, 9.981], [-4.001, 4.011, 10.091], [-0.003, 5.932, 11.241], [-4.023, 10.112, 11.329], [-0.181, 1.986, 11.334], [-3.866, 14.072, 11.283], [-0.037, 9.978, 11.517], [-3.919, 6.094, 11.486], [2.095, 5.491, 12.823], [-6.16, 10.579, 12.889], [-1.815, 5.877, 13.192], [-2.126, 10.232, 13.22], [-5.99, 6.449, 13.188], [1.968, 9.586, 13.343], [-2.58, 3.796, 14.813], [-1.435, 12.37, 14.823], [1.812, 7.176, 14.877], [-6.025, 8.686, 14.766], [-0.825, 7.796, 14.863], [-3.31, 8.696, 15.214], [0.089, 2.782, 15.284], [-3.907, 13.598, 15.309], [-3.461, 6.081, 16.208], [-0.627, 10.185, 16.327], [1.831, 4.527, 16.388], [-0.138, 0.171, 16.394], [0.399, 7.193, 17.464], [-1.625, 3.11, 17.448], [-2.437, 13.015, 17.541], [-4.881, 9.097, 17.437], [0.157, 9.626, 19.014], [-1.813, 5.629, 18.516], [-6.916, 7.507, 18.817], [-4.873, 11.587, 18.683], [-2.381, 10.521, 18.696], [-4.364, 6.602, 18.843], [2.686, 8.712, 18.868], [0.703, 4.718, 19.027], [-2.177, 8.055, 19.897], [-3.885, 4.136, 20.136], [2.945, 6.114, 20.056], [0.876, 2.112, 20.108], [1.548, 9.119, 21.443], [-0.837, 4.987, 21.316], [-5.67, 7.107, 21.336], [-3.657, 11.122, 21.257], [-2.869, 3.596, 22.87], [-0.891, 7.51, 22.343], [-5.778, 9.77, 22.587], [-3.865, 13.689, 22.587], [-1.414, 12.551, 22.456], [-3.438, 8.406, 22.431], [-0.382, 2.511, 22.738], [1.645, 6.603, 22.587]]}, "structure_relaxed_in_r2scan": {"lattice_angstrom": [[4.014, 8.028, 0.0], [-8.028, 8.028, 0.0], [-3.742, -1.49, 40.612]], "species": ["Sn", "Sn", "Sn", "Sn", "Sn", "Sn", "Sn", "Sn", "Au", "Au", "Au", "Au", "Au", "Au", "Au", "Al", "Al", "Al", "Al", "Al", "Al", "As", "As", "As", "As", "As", "As", "Al", "Al", "Al", "Al", "Al", "Al", "As", "As", "As", "As", "As", "As", "Al", "Al", "Al", "Al", "Al", "Al", "As", "As", "As", "As", "As", "As", "Al", "Al", "Al", "Al", "Al", "Al", "As", "As", "As", "As", "As", "As", "Al", "Al", "Al", "Al", "Al", "Al", "As", "As", "As", "As", "As", "As", "Al", "Al", "Al", "Al", "Al", "Al", "As", "As", "As", "As", "As", "As", "Al", "Al", "Al", "Al", "Al", "Al", "As", "As", "As", "As", "As", "As", "Al", "Al", "Al", "Al", "Al", "Al", "As", "As", "As", "As", "As", "As", "Al", "Al", "Al", "Al", "Al", "Al", "As", "As", "As", "As", "As", "As", "Sn", "Sn", "Sn", "Sn", "Sn", "Sn", "Au", "Au", "Au", "Au", "Au", "Au", "Au", "Au", "Sn", "Sn", "Sn", "Sn", "Sn", "Sn", "Sn", "Sn", "Au", "Au", "Au", "Au", "Au", "Au", "Au", "Au", "Sn", "Sn", "Sn", "Sn", "Sn", "Sn", "Sn", "Sn", "Au", "Au", "Au", "Au", "Au", "Au", "Au", "Au"], "cartesian_positions_angstrom": [[-1.631, 3.489, -17.133], [-2.638, 13.73, -16.71], [-3.907, 9.604, -16.528], [0.181, 7.534, -16.58], [0.054, 1.026, -15.66], [-3.355, 6.21, -15.452], [-0.721, 10.585, -15.501], [-5.394, 13.226, -15.258], [0.342, 3.77, -15.151], [-1.901, 8.313, -14.506], [1.939, 7.835, -14.392], [-2.405, 3.744, -14.417], [-1.748, 12.873, -14.224], [-5.261, 10.553, -14.331], [-5.903, 7.748, -14.283], [-3.652, 11.969, -12.902], [-0.02, 8.025, -12.842], [3.956, 7.959, -12.85], [-3.827, 8.06, -12.849], [-0.485, 3.967, -12.793], [-0.015, 12.042, -12.574], [-0.008, 1.968, -11.422], [-0.065, 5.986, -11.422], [-4.035, 13.97, -11.431], [-3.94, 10.03, -11.357], [-0.021, 9.967, -11.293], [-3.982, 6.101, -11.297], [-6.015, 10.049, -10.001], [1.975, 5.974, -10.012], [-2.034, 14.071, -9.968], [2.026, 9.99, -9.94], [-1.988, 6.02, -9.891], [-1.993, 10.011, -9.862], [2.002, 4.002, -8.545], [2.002, 7.973, -8.545], [-6.034, 8.049, -8.548], [-2.003, 12.067, -8.521], [-1.998, 3.981, -8.517], [-2.002, 8.01, -8.458], [-4.017, 12.046, -7.114], [4.007, 8.019, -7.119], [-4.01, 4.012, -7.101], [0.005, 3.998, -7.103], [-4.037, 8.024, -7.096], [0.02, 8.016, -7.083], [-0.001, 1.993, -5.68], [0.004, 6.005, -5.673], [0.003, 10.033, -5.675], [-4.017, 6.018, -5.675], [-4.018, 10.039, -5.682], [-4.014, 14.047, -5.682], [-2.007, 14.048, -4.257], [-6.021, 10.034, -4.257], [2.007, 6.021, -4.257], [-2.007, 2.007, -4.257], [-2.007, 6.021, -4.257], [-2.007, 10.034, -4.257], [-6.021, 8.028, -2.838], [2.007, 4.014, -2.838], [2.007, 8.028, -2.838], [-2.007, 4.014, -2.838], [-2.007, 8.028, -2.838], [-2.007, 12.041, -2.838], [-4.014, 4.014, -1.419], [-4.014, 8.028, -1.419], [-4.014, 12.041, -1.419], [0.0, 0.0, -1.419], [0.0, 4.014, -1.419], [0.0, 8.028, -1.419], [-4.014, 6.021, 0.0], [-4.014, 10.034, 0.0], [-4.014, 14.048, 0.0], [0.0, 2.007, 0.0], [0.0, 6.021, 0.0], [0.0, 10.034, 0.0], [2.007, 10.034, 1.419], [-2.007, 6.021, 1.419], [-2.007, 10.034, 1.419], [-6.021, 6.021, 1.419], [-6.021, 10.034, 1.419], [2.007, 6.021, 1.419], [-2.007, 4.014, 2.838], [-2.007, 8.028, 2.838], [-2.007, 12.041, 2.838], [-6.021, 8.028, 2.838], [2.007, 4.014, 2.838], [2.007, 8.028, 2.838], [0.0, 0.0, 4.257], [0.0, 4.014, 4.257], [0.0, 8.028, 4.257], [-4.014, 4.014, 4.257], [-4.014, 8.028, 4.257], [-4.014, 12.041, 4.257], [0.005, 2.008, 5.692], [-0.008, 6.019, 5.682], [0.005, 10.03, 5.665], [-4.012, 6.028, 5.668], [-3.992, 10.038, 5.681], [-4.01, 14.048, 5.694], [-1.98, 10.04, 7.105], [-2.02, 6.028, 7.103], [1.993, 10.031, 7.1], [-5.998, 6.03, 7.107], [-5.995, 10.038, 7.1], [1.996, 6.018, 7.106], [-1.999, 8.035, 8.53], [-2.081, 4.017, 8.512], [-6.008, 12.038, 8.529], [-1.908, 12.048, 8.526], [1.987, 8.03, 8.53], [-5.981, 8.036, 8.534], [-0.063, 3.959, 9.862], [-3.928, 12.071, 9.872], [-8.018, 8.05, 9.904], [-0.014, 8.049, 9.979], [-3.978, 8.035, 9.984], [-3.992, 4.026, 10.099], [0.006, 5.948, 11.262], [-3.987, 10.11, 11.313], [-0.159, 1.996, 11.32], [-3.842, 14.074, 11.284], [-0.016, 9.99, 11.502], [-3.911, 6.098, 11.506], [2.119, 5.489, 12.81], [-6.11, 10.587, 12.856], [-1.804, 5.898, 13.231], [-2.098, 10.181, 13.224], [-5.987, 6.48, 13.215], [1.995, 9.575, 13.325], [-2.614, 3.789, 14.798], [-1.459, 12.341, 14.782], [1.82, 7.168, 14.871], [-6.041, 8.769, 14.792], [-0.798, 7.87, 14.856], [-3.341, 8.554, 15.13], [0.004, 2.747, 15.238], [-3.951, 13.531, 15.268], [-3.53, 6.019, 16.217], [-0.662, 10.212, 16.362], [1.776, 4.456, 16.365], [-0.11, 0.113, 16.4], [0.409, 7.19, 17.431], [-1.643, 3.083, 17.463], [-2.481, 13.037, 17.533], [-4.848, 9.088, 17.401], [0.137, 9.622, 19.048], [-1.814, 5.63, 18.44], [-6.927, 7.523, 18.857], [-4.9, 11.59, 18.653], [-2.409, 10.492, 18.617], [-4.382, 6.582, 18.855], [2.67, 8.704, 18.862], [0.698, 4.731, 19.052], [-2.188, 8.037, 19.868], [-3.877, 4.147, 20.094], [2.913, 6.118, 20.094], [0.884, 2.106, 20.121], [1.522, 9.098, 21.446], [-0.833, 4.999, 21.327], [-5.706, 7.134, 21.334], [-3.637, 11.134, 21.19], [-2.867, 3.584, 22.853], [-0.885, 7.535, 22.305], [-5.708, 9.874, 22.61], [-3.885, 13.683, 22.621], [-1.434, 12.545, 22.391], [-3.458, 8.352, 22.409], [-0.376, 2.476, 22.691], [1.655, 6.646, 22.672]]}}], "notes_on_the_results": {"notes": ["in cell 2 the two interfaces together are rich in the semiconductor's anions, as the search could choose among a face's endings and add atoms; a real contact with fewer to draw on could have another barrier", "the search could add or remove atoms at the chemical potentials given, as if from a reservoir, and the interface energy includes what that gained; had the two crystals been their only source, with pure elements left over, the same cells would give 0.86 J/m², or less if those elements reacted in turn"]}, "run_times": ["structure search with the learned potential PET-MAD, 3 runs (136 to 160 atoms): 683 to 859 s each on 16 vCPUs (AMD EPYC).", "r²SCAN relaxation in our DFT code (136 atoms): 124 s on 16 vCPUs (AMD EPYC).", "r²SCAN single point in our DFT code (136 atoms): 2,046 s on 16 vCPUs (Intel Xeon).", "structure search with the learned potential PET-MAD, 3 runs (134 to 169 atoms): 942 to 1,395 s each on 16 vCPUs (AMD EPYC).", "r²SCAN relaxation of a contact's cell in our DFT code (156 atoms): 247 s on 16 vCPUs (Intel Xeon).", "r²SCAN single point of a contact's cell in our DFT code, 2 runs (156 to 169 atoms): 73 to 198 s each on 32 vCPUs (AMD EPYC).", "r²SCAN single point of the bulk semiconductor in our DFT code (2 atoms): 6 s on 16 vCPUs (AMD EPYC).", "r²SCAN single points of the bulk references in our DFT code, 5 runs (1 to 4 atoms): 4 to 9 s each on 8 vCPUs (AMD EPYC, Intel Xeon).", "r²SCAN single points of the bulk references in our DFT code (1 atoms): 5 s on 16 vCPUs (AMD EPYC).", "r²SCAN relaxation of a contact's cell in our DFT code (169 atoms): 94 s on 32 vCPUs (AMD EPYC)."]}